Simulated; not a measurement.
{"formula": "CsAgCl3", "space_group": "I4/mmm", "property": "band gap", "method": {"name": "HSE06, without phonons or spin–orbit coupling", "program": "dft", "known_error": "In our tests HSE06 closed several narrow gaps, of up to 0.3 eV, and an optical one of 0.75 eV. A zero can also be false where the real crystal has a lower symmetry."}, "notes": ["The calculation keeps the crystal's symmetry, so it could miss a gap that needs orbitals or charges to order, or atoms to pair."], "caution": "The crystal's structure or ground state is in some doubt; see the notes after the results.", "structure": {"cell": {"a": 7.201, "c": 10.354}, "sites": [["Cs", "4d", 0, 0.5, 0.25], ["Ag", "2a", 0, 0, 0], ["Ag", "2b", 0, 0, 0.5], ["Cl", "4e", 0, 0, 0.2354], ["Cl", "8h", 0.2575, 0.2575, 0]], "relaxed_in": "r²SCAN+rVV10", "starting_structure": "a measured one from the Crystallography Open Database"}, "values": {"band_gap_eV": 0.0}, "ground_state": {"method": "r²SCAN+rVV10", "program": "dft", "energy_above_hull_meV_per_atom": 0, "band_gap_eV": 0.0, "magnetic_order": "none"}, "notes_on_the_results": {"notes": ["The remaining notes are on the crystal's structure and ground state.", "Only estimates put some other structures of this formula higher, so one may still be lower. They rest on stored DFT results in the DFT code's r²SCAN, shifted by a fit to the scale of the DFT code's r²SCAN+rVV10. Only the shift depends on structures that a learned potential relaxed.", "By the formula's charges, there are holes on its Ag or its anions, which r²SCAN+rVV10 may spread too far. So the real crystal may have moments or a gap, as most other salts with such holes do in our calculations."]}, "run_times": {"this_property": ["HSE06 single point with band energies (10 atoms, 75 k-points, bands at 4 k-points): 90 s on 16 vCPUs (AMD EPYC).", "HSE06 single point (10 atoms, 75 k-points): 37 s on 16 vCPUs (AMD EPYC).", "Together these used 34 vCPU-minutes."]}}